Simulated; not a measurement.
{"formula": "LaZnSn", "space_group": "P6_3/mmc", "property": "surface energy and work function", "of": {"face": "(0 0 0 1)", "termination": "half a plane of La, with Sn at 2.03 Å beneath it as cut"}, "method": {"name": "r²SCAN on a slab", "program": "dft", "known_error": "In our r²SCAN tests, work functions were 0.2 eV too low on average and up to 0.7 (37 faces of 16 crystals), and five elements' mean surface energies within 21% of measurement; compounds' are untested."}, "notes": ["The surface stress is rough: in our test on one face of a metal, it went from 0.8 to 1.9 N/m with the mesh and the thickness.", "The cut leaves half of one plane on each side, and a face that ends in a whole plane can have very different values.", "The cut breaks 16.5 La–Sn (3.34 Å) and 16.5 La–Zn (3.78 Å) bonds per nm², for the two new faces together.", "The slab is bare and stoichiometric. A learned potential (PET-OMat) chose its cut and starting positions, from which r²SCAN relaxed it. A reconstruction may have been missed, and no other thickness was tried.", "The values leave out spin–orbit coupling."], "structure": {"cell": {"a": 4.581, "c": 17.359}, "sites": [["La", "2a", 0, 0, 0], ["La", "2b", 0, 0, 0.25], ["Zn", "4f", "1/3", "2/3", 0.1557], ["Sn", "4f", "1/3", "2/3", 0.617]], "relaxed_in": "r²SCAN", "starting_structure": "a calculated one from the Materials Project", "slab": {"atoms": 24, "thickness_A": 17.4, "surface_cell": {"a": 4.58, "b": 7.94, "gamma": 90.0}}}, "values": {"surface_energy_J_per_m2": 1.21, "work_function_eV": 1.75, "tensile_surface_stress_averaged_over_directions_N_per_m": -0.2, "outer_atoms_move_out_from_slab_middle_A": {"La": -0.45}}, "ground_state": {"method": "r²SCAN", "program": "dft", "energy_above_hull_meV_per_atom": 0, "magnetic_order": "none"}, "notes_on_the_results": {"notes": ["Another cut of this face gives 1.23 J/m², as the mean of its two sides."]}, "run_times": {"this_property": ["The learned potential PET-OMat, first guess at the structure, which DFT may not use (12 atoms): 14 s on 4 vCPUs (AMD EPYC).", "The learned potential PET-OMat, screening and relaxations of candidate slabs, 3 runs (at most 112 atoms): from 27 s (1 face) to 6.2 min (14 faces) on 16 vCPUs, summing to 7.4 min.", "r²SCAN relaxation in a fixed cell, 5 runs (cell with vacuum): from 19 s (12 atoms, 64 k-points, 5 steps) to 2.8 min (36 atoms, 24 k-points, 6 steps) on 16 vCPUs (AMD EPYC), summing to 7.9 min.", "r²SCAN single point, 7 runs: from 35 s (24 atoms, 84 k-points, cell with vacuum) to 2.2 min (36 atoms, 48 k-points, cell with vacuum) on 16 vCPUs (AMD EPYC), summing to 8.5 min.", "r²SCAN single point, 2 runs (12 atoms): 37 s (576 k-points) and 47 s (144 k-points, cell with vacuum) on 4 vCPUs (AMD EPYC).", "Together these used 6.5 vCPU-hours.", "These runs were for 5 cuts of its faces together."]}}